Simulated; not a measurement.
{"formula": "Ce2Fe17C3", "space_group": "R-3m", "property": "plasma frequency and Fermi velocity", "method": {"name": "r²SCAN", "program": "The DFT code and BoltzTraP2 26.3.1", "known_error": "In our tests on 28 metals, its plasma frequencies missed the measured ones by 13% in the median and were mostly too high, most of all in the magnets Fe and FeSn, at 1.7 and 2.6 times the measured."}, "notes": ["BoltzTraP2 interpolated the bands from 4879 irreducible k-points. The sums over the Fermi surface are at 300 K, without spin–orbit coupling. The plasma frequency is Drude's, unscreened. All electrons are taken to have one mean free path λ, which isn't calculated. Correlations that make electrons heavier are left out.", "These are the figures of the magnetic order that is given, and can change much with that order.", "Where Ce's 4f states lie at the Fermi level, their correlation can make the real velocity and plasma frequency far lower.", "The remaining notes are on the crystal's structure and ground state.", "r²SCAN leaves the 4f electron of trivalent Ce at the Fermi level, which can make an insulator a metal. A partly filled 4f shell has several states in r²SCAN, and a calculation can end in one that is up to 0.1 eV per atom above the lowest. r²SCAN puts the magnetic metals Cr, Fe and Co too low in energy beside many of their compounds, so one that has been made can seem unstable, most of all where that element is among its competing phases.", "r²SCAN can give a metal moments that are too large, or that the real one lacks, and can choose the wrong order."], "structure": {"cell": {"a": 8.771, "c": 12.588}, "sites": [["Ce", "6c", 0, 0, 0.3438], ["Fe", "6c", 0, 0, 0.0957], ["Fe", "9d", 0.5, 0, 0.5], ["Fe", "18f", 0.2823, 0, 0], ["Fe", "18h", 0.162, 0.838, 0.1793], ["C", "9e", 0.5, 0, 0]], "relaxed_in": "r²SCAN", "starting_structure": "a calculated one from the Materials Project"}, "values": {"plasma_frequency_eV": 1.85, "rms_fermi_velocity_1e5_m_per_s": 1.59, "resistivity_times_mean_free_path_1e-16_ohm_m2": 26.7, "lowest_plasma_frequency_eV": 1.8, "highest_plasma_frequency_eV": 1.95, "resistivity_times_mean_free_path_along_best_axis_1e-16_ohm_m2": 25.8, "resistivity_times_mean_free_path_along_worst_axis_1e-16_ohm_m2": 28.6, "spin_polarisation_of_current_percent": 54}, "ground_state": {"method": "r²SCAN", "program": "dft", "energy_above_hull_meV_per_atom": 60, "magnetic_order": "ferrimagnetic"}, "notes_on_the_results": {"notes": ["The plasma frequency is 1.80 eV in the ab plane and 1.95 along c, with a root mean square of 1.85.", "The resistivity times λ is 25.8 × 10⁻¹⁶ Ω m² in the ab plane and 28.6 along c, with a harmonic mean of 26.7.", "The mean plasma frequency is 1.62 eV for the majority spin and 0.88 eV for the minority spin, which add in squares. In these sums the two spins have 0.30 and 0.36 states per eV and atom, with root-mean-square velocities of 2.05 and 1.04 × 10⁵ m/s. With one relaxation time, the current's spin polarisation is 54%, in favour of the majority spin."]}, "run_times": {"this_property": ["r²SCAN single point with band energies, 50 runs (22 atoms, 400 k-points, spin-polarised): from 46 s (bands at 44 k-points) to 2.2 min (bands at 212 k-points) on 16 vCPUs (AMD EPYC), summing to 74 min.", "BoltzTraP2, band interpolation and Boltzmann transport, 5 runs (22 atoms): from 8 s (21 bands, 44 irreducible k-points) to 43 s (23 bands, 1,794 irreducible k-points) on 4 vCPUs (AMD EPYC), summing to 82 s.", "BoltzTraP2, band interpolation and Boltzmann transport (22 atoms, 23 bands, 4,879 irreducible k-points): 1.7 min on 32 vCPUs (AMD EPYC).", "Together these used 21 vCPU-hours."]}}